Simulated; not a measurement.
{"formula": "C24H24I6N12O2", "space_group": "P-1", "property": "electric field gradients and quadrupole couplings", "method": {"name": "r²SCAN+rVV10", "program": "dft", "known_error": "In our tests on 74 crystals, 83 quadrupole couplings of various elements lay typically 10% from the measured ones, and within 25% four times in five, though small ones can be far off."}, "notes": ["The gradients are for atoms at rest. Vzz is the tensor's principal value of largest size. A coupling is the size of eQVzz/h, for the isotope's tabulated quadrupole moment Q (Stone, IAEA, INDC(NDS)-0833, 2021). A site's number counts its element's sites in the structure's order.", "Spin–orbit coupling is left out, which can move the gradients at and beside I. In our tests it moved some heavy elements' by next to nothing, and Bi's in Bi₂Se₃ by over half.", "Our tests had no ²H, and no ¹⁴N in a molecule. Where water or a CH₃, NH₃ or NH₄ group turns, a measured coupling is an average, and can be far smaller.", "The remaining notes are on the crystal's structure and ground state.", "With spin–orbit coupling a gap in r²SCAN+rVV10 is usually too narrow, so it needn't be nearer the real one than the gap without."], "caution": "The crystal's structure or ground state is in some doubt; see the notes after the results.", "structure": {"cell": {"a": 8.12, "b": 9.463, "c": 12.243, "alpha": 73.17, "beta": 79.76, "gamma": 78.25}, "sites": [["C", "2i", 0.0076, 0.1248, 0.6922], ["C", "2i", 0.04, 0.0265, 0.5388], ["C", "2i", 0.1815, 0.1167, 0.683], ["C", "2i", 0.2173, 0.3038, 0.0466], ["C", "2i", 0.2582, 0.1793, 0.1358], ["C", "2i", 0.277, 0.0641, 0.5929], ["C", "2i", 0.2931, 0.2965, 0.9371], ["C", "2i", 0.4059, 0.4206, 0.2651], ["C", "2i", 0.4062, 0.5658, 0.2669], ["C", "2i", 0.4416, 0.3099, 0.3644], ["C", "2i", 0.4373, 0.0655, 0.0095], ["C", "2i", 0.4787, 0.4824, 0.4493], ["H", "2i", 0.0778, 0.8305, 0.2425], ["H", "2i", 0.1294, 0.4006, 0.0619], ["H", "2i", 0.2015, 0.1741, 0.224], ["H", "2i", 0.2392, 0.1521, 0.7417], ["H", "2i", 0.2644, 0.3883, 0.8622], ["H", "2i", 0.4134, 0.06, 0.5781], ["H", "2i", 0.3772, 0.3963, 0.1902], ["H", "2i", 0.3766, 0.6601, 0.1939], ["H", "2i", 0.2655, 0.9041, 0.3562], ["H", "2i", 0.4403, 0.1932, 0.3705], ["H", "2i", 0.4263, 0.7652, 0.3419], ["H", "2i", 0.6002, 0.0663, 0.7648], ["O", "2i", 0.3918, 0.8825, 0.3222], ["N", "2i", 0.0634, 0.9219, 0.3784], ["N", "2i", 0.2072, 0.0201, 0.5201], ["N", "2i", 0.368, 0.0605, 0.1177], ["N", "2i", 0.4024, 0.1778, 0.9178], ["N", "2i", 0.4447, 0.597, 0.3578], ["N", "2i", 0.4762, 0.34, 0.4567], ["I", "1a", 0, 0, 0], ["I", "1g", 0, 0.5, 0.5], ["I", "2i", 0.0798, 0.6054, 0.6848], ["I", "2i", 0.2369, 0.7419, 0.9466]], "relaxed_in": "r²SCAN+rVV10", "starting_structure": "a measured one from the Crystallography Open Database"}, "values": {"sites": {"C1": {"Vzz_1e21_V_per_m2": 3.8, "asymmetry": 0.57}, "C2": {"Vzz_1e21_V_per_m2": 2.59, "asymmetry": 0.55}, "C3": {"Vzz_1e21_V_per_m2": 3.16, "asymmetry": 0.06}, "C4": {"Vzz_1e21_V_per_m2": 3.38, "asymmetry": 0.05}, "C5": {"Vzz_1e21_V_per_m2": 3.82, "asymmetry": 0.59}, "C6": {"Vzz_1e21_V_per_m2": 4.02, "asymmetry": 0.53}, "C7": {"Vzz_1e21_V_per_m2": 4.1, "asymmetry": 0.54}, "C8": {"Vzz_1e21_V_per_m2": 3.24, "asymmetry": 0.04}, "C9": {"Vzz_1e21_V_per_m2": 3.82, "asymmetry": 0.63}, "C10": {"Vzz_1e21_V_per_m2": 3.91, "asymmetry": 0.47}, "C11": {"Vzz_1e21_V_per_m2": 2.56, "asymmetry": 0.55}, "C12": {"Vzz_1e21_V_per_m2": 2.5, "asymmetry": 0.58}, "H1": {"Vzz_1e21_V_per_m2": 2.78, "asymmetry": 0.07, "isotope": "2H", "quadrupole_coupling_size_MHz": 0.192, "highest_NQR_line_MHz": 0.147}, "H2": {"Vzz_1e21_V_per_m2": 2.84, "asymmetry": 0.05, "isotope": "2H", "quadrupole_coupling_size_MHz": 0.196, "highest_NQR_line_MHz": 0.15}, "H3": {"Vzz_1e21_V_per_m2": 2.68, "asymmetry": 0.06, "isotope": "2H", "quadrupole_coupling_size_MHz": 0.185, "highest_NQR_line_MHz": 0.142}, "H4": {"Vzz_1e21_V_per_m2": 2.85, "asymmetry": 0.06, "isotope": "2H", "quadrupole_coupling_size_MHz": 0.197, "highest_NQR_line_MHz": 0.15}, "H5": {"Vzz_1e21_V_per_m2": 2.66, "asymmetry": 0.06, "isotope": "2H", "quadrupole_coupling_size_MHz": 0.184, "highest_NQR_line_MHz": 0.141}, "H6": {"Vzz_1e21_V_per_m2": 2.71, "asymmetry": 0.05, "isotope": "2H", "quadrupole_coupling_size_MHz": 0.188, "highest_NQR_line_MHz": 0.143}, "H7": {"Vzz_1e21_V_per_m2": 2.9, "asymmetry": 0.06, "isotope": "2H", "quadrupole_coupling_size_MHz": 0.2, "highest_NQR_line_MHz": 0.153}, "H8": {"Vzz_1e21_V_per_m2": 2.7, "asymmetry": 0.06, "isotope": "2H", "quadrupole_coupling_size_MHz": 0.187, "highest_NQR_line_MHz": 0.143}, "H9": {"Vzz_1e21_V_per_m2": 1.67, "asymmetry": 0.21, "isotope": "2H", "quadrupole_coupling_size_MHz": 0.115, "highest_NQR_line_MHz": 0.093}, "H10": {"Vzz_1e21_V_per_m2": 2.76, "asymmetry": 0.06, "isotope": "2H", "quadrupole_coupling_size_MHz": 0.191, "highest_NQR_line_MHz": 0.146}, "H11": {"Vzz_1e21_V_per_m2": 1.35, "asymmetry": 0.17, "isotope": "2H", "quadrupole_coupling_size_MHz": 0.093, "highest_NQR_line_MHz": 0.074}, "H12": {"Vzz_1e21_V_per_m2": 1.84, "asymmetry": 0.15, "isotope": "2H", "quadrupole_coupling_size_MHz": 0.127, "highest_NQR_line_MHz": 0.1}, "O": {"Vzz_1e21_V_per_m2": -11.3, "asymmetry": 0.11, "isotope": "17O", "quadrupole_coupling_size_MHz": 6.98, "highest_NQR_line_MHz": 2.09}, "N1": {"Vzz_1e21_V_per_m2": -7.77, "asymmetry": 0.16, "isotope": "14N", "quadrupole_coupling_size_MHz": 3.84, "highest_NQR_line_MHz": 3.04}, "N2": {"Vzz_1e21_V_per_m2": -9.9, "asymmetry": 0.29, "isotope": "14N", "quadrupole_coupling_size_MHz": 4.89, "highest_NQR_line_MHz": 4.02}, "N3": {"Vzz_1e21_V_per_m2": -8.03, "asymmetry": 0.2, "isotope": "14N", "quadrupole_coupling_size_MHz": 3.97, "highest_NQR_line_MHz": 3.17}, "N4": {"Vzz_1e21_V_per_m2": -9.7, "asymmetry": 0.3, "isotope": "14N", "quadrupole_coupling_size_MHz": 4.79, "highest_NQR_line_MHz": 3.95}, "N5": {"Vzz_1e21_V_per_m2": -7.64, "asymmetry": 0.16, "isotope": "14N", "quadrupole_coupling_size_MHz": 3.78, "highest_NQR_line_MHz": 2.99}, "N6": {"Vzz_1e21_V_per_m2": -10.1, "asymmetry": 0.3, "isotope": "14N", "quadrupole_coupling_size_MHz": 4.98, "highest_NQR_line_MHz": 4.11}, "I1": {"Vzz_1e21_V_per_m2": 143, "asymmetry": 0.01, "Vzz_axis": "towards a neighbouring I", "isotope": "127I", "quadrupole_coupling_size_MHz": 2381, "highest_NQR_line_MHz": 714}, "I2": {"Vzz_1e21_V_per_m2": 142, "asymmetry": 0.03, "Vzz_axis": "towards a neighbouring I", "isotope": "127I", "quadrupole_coupling_size_MHz": 2357, "highest_NQR_line_MHz": 707}, "I3": {"Vzz_1e21_V_per_m2": 68.8, "asymmetry": 0.06, "Vzz_axis": "towards a neighbouring I", "isotope": "127I", "quadrupole_coupling_size_MHz": 1144, "highest_NQR_line_MHz": 343}, "I4": {"Vzz_1e21_V_per_m2": 71.2, "asymmetry": 0.05, "Vzz_axis": "towards a neighbouring I", "isotope": "127I", "quadrupole_coupling_size_MHz": 1184, "highest_NQR_line_MHz": 355}}}, "ground_state": {"method": "r²SCAN+rVV10", "program": "dft", "energy_above_hull_meV_per_atom": 254, "magnetic_order": "none"}, "notes_on_the_results": {"notes": ["By Löwdin's projections, I1's p orbital along the axis of Vzz holds 1.08 electrons, and the two across it 1.97 each on average; I2's p orbital along the axis of Vzz holds 1.09 electrons, and the two across it 1.98 each on average; I4's p orbital along the axis of Vzz holds 1.46 electrons, and the two across it 1.96 each on average. These counts move charge from anions to cations, so they compare only between sites with like neighbours, and to about 0.03 electron. In our tests such counts followed large changes of a gradient, but not always those of about 10%.", "The remaining notes are on the crystal's structure and ground state.", "The crystal's relaxation moved far from the starting structure.", "Its cell's a ends 9% shorter than in the measured structure from which it began. The calculation leaves out thermal and zero-point expansion.", "The ground state's band edges weren't searched for again with spin–orbit coupling, so its gap with that may be too wide.", "In our tests on crystals of molecules, so narrow a gap in r²SCAN+rVV10 was typically 25 to 40% narrower than HSE06's, which may itself be too narrow."]}, "run_times": {"this_property": ["r²SCAN+rVV10 single point with electric field gradients (68 atoms, 60 k-points): 83 s on 16 vCPUs (Intel Xeon).", "r²SCAN+rVV10 single point (68 atoms, 60 k-points): 86 s on 16 vCPUs (Intel Xeon).", "Together these used 45 vCPU-minutes."]}}